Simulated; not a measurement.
{"formula": "SrPdVO5", "space_group": "P-1", "property": "Bader charges", "method": {"name": "r²SCAN, with Bader's analysis of the density", "program": "our DFT code", "known_error": "In our tests on over 100 crystals, our DFT code's and VASP's mean charges of an element differed by 0.01 e in the median, and by about 0.3 e at most, in perchlorates, where our DFT code's match a calculation with all the electrons."}, "notes": ["Sites are numbered by element in the order of the structure's list, and are given only where an element's atoms differ by 0.05 e or more.", "A Bader charge is not an oxidation state: in a salt it's usually smaller, and in an alloy it also counts how the atoms share the space.", "Our own script averages the atoms' charges, and gives any maximum of the density on a bond between two like atoms of a non-metal or metalloid to those atoms.", "The remaining notes are on the crystal's structure and ground state.", "r²SCAN can choose the wrong magnetic order, or give one to a crystal that really has none."], "caution": "The crystal's structure or ground state is in some doubt; see the notes after the results.", "structure": {"cell": {"a": 5.821, "b": 6.175, "c": 7.053, "alpha": 107.26, "beta": 97.96, "gamma": 111.49}, "sites": [["Sr", "2i", 0.3467, 0.6828, 0.2273], ["Pd", "1a", 0, 0, 0], ["Pd", "1b", 0, 0, 0.5], ["V", "2i", 0.3308, 0.661, 0.7399], ["O", "2i", 0.0578, 0.9042, 0.2374], ["O", "2i", 0.0991, 0.6717, 0.865], ["O", "2i", 0.2588, 0.3626, 0.576], ["O", "2i", 0.3739, 0.8514, 0.6096], ["O", "2i", 0.391, 0.255, 0.0688]], "relaxed_in": "r²SCAN", "starting_structure": "a calculated one from the Alexandria database"}, "values": {"mean_charges_e": {"Sr": 1.67, "Pd": 1.3, "V": 2.23, "O": -1.04}, "charges_of_unlike_sites_e": {"Pd1": 1.38, "Pd2": 1.21, "O1": -0.87, "O2": -1.09, "O3": -1.06, "O4": -1.07, "O5": -1.11}, "mean_basin_volumes_Å3": {"Sr": 16.4, "Pd": 13.7, "V": 7.5, "O": 14.1}}, "ground_state": {"method": "r²SCAN", "program": "our DFT code", "energy_above_hull_meV_per_atom": 78, "magnetic_order": "antiferromagnetic"}, "notes_on_the_results": {"notes": ["The remaining notes are on the crystal's structure and ground state.", "The crystal's relaxation began in space group C2/c with 16 atoms in the primitive cell, and didn't keep that symmetry.", "Against the structure on which the magnetic orders were first compared, the lowest one's relaxation strains the crystal by up to 5.7% and shifts atoms by up to 0.29 Å.", "Without a U, the gap in r²SCAN of a compound with moments on an open d shell can be several times too narrow."]}, "run_times": {"this_property": ["Our DFT code, r²SCAN single point with Bader charges (32 atoms, 256 k-points, spin-polarised): 7.2 min on 16 vCPUs (AMD EPYC)."]}}